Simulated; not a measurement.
{"formula": "TaCoAu", "space_group": "Cmcm", "property": "Bader charges", "method": {"name": "r²SCAN, with Bader's analysis of the density", "program": "our DFT code", "known_error": "In our tests on over 100 crystals, our DFT code's and VASP's mean charges of an element differed by 0.01 e in the median, and by about 0.3 e at most, in perchlorates, where our DFT code's match a calculation with all the electrons."}, "notes": ["A Bader charge is not an oxidation state: in a salt it's usually smaller, and in an alloy it also counts how the atoms share the space.", "Our own script averages the atoms' charges, and gives any maximum of the density on a bond between two like atoms of a non-metal or metalloid to those atoms.", "Electrons between the atoms, as in an electride, count as an atom's unless the density has a maximum there.", "The values leave out spin–orbit coupling.", "The remaining notes are on the crystal's structure and ground state.", "r²SCAN puts the magnetic metals Cr, Fe and Co too low in energy beside many of their compounds, so one that has been made can seem unstable, most of all where that element is among its competing phases.", "A non-collinear magnetic order, of which none was calculated, may be lower.", "r²SCAN can give a metal moments that are too large, or that the real one lacks, and can choose the wrong order."], "caution": "The crystal's structure or ground state is in some doubt; see the notes after the results.", "values": {"mean_charges_e": {"Ta": 1.31, "Co": -0.66, "Au": -0.65}, "mean_basin_volumes_Å3": {"Ta": 13.9, "Co": 12.6, "Au": 19.3}}, "structure": {"cell": {"a": 3.038, "b": 15.619, "c": 3.856}, "sites": [["Ta", "4c", 0, 0.0963, 0.25], ["Co", "4c", 0, 0.4581, 0.25], ["Au", "4c", 0, 0.2954, 0.25]], "relaxed_in": "r²SCAN", "starting_structure": "a calculated one from the Alexandria database"}, "ground_state": {"method": "r²SCAN", "program": "our DFT code", "energy_above_hull_meV_per_atom": 71, "magnetic_order": "antiferromagnetic"}, "notes_on_the_results": {"notes": ["The remaining notes are on the crystal's structure and ground state.", "In its magnetic order, a distortion strains the crystal by up to 1.1% and shifts atoms by up to 0.05 Å, which is averaged out in the structure that is given."]}, "run_times": {"this_property": ["Our DFT code, r²SCAN single point with Bader charges (12 atoms, 648 k-points, spin-polarised): 2.2 min on 16 vCPUs (Intel Xeon)."]}}